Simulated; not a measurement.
{"formula": "ZrRe2", "space_group": "P6_3/mmc", "property": "electron–phonon coupling and superconductivity", "method": {"name": "Harmonic phonons and their coupling to the electrons by linear response in PBEsol, with spin–orbit coupling, and then the isotropic Eliashberg equations, with an assumed μ* of 0.13, the conventional value (arXiv:cond-mat/9604124), which we take at the phonons' root mean square energy", "program": "dft", "known_error": "In our tests on 11 heavy superconductors it gave 0.4 to 3.4 times the measured transition temperatures, and typically 0.8 times."}, "notes": ["The mesh of phonons stands for a supercell 16 Å wide. The electrons' smearing of 0.4 eV, with which the phonons were calculated, can hide a weak charge-density wave. For the sums over the Fermi surface, the phonons and their coupling were interpolated onto a much denser mesh.", "Our own script gets the gap at 0 K, which is Δ and not 2Δ, from the isotropic transition by Mitrović's fit, the coherence length from that gap, and the penetration depth from λ and the plasma energy, as means over directions for a crystal without defects.", "It's in PBEsol since we don't run r²SCAN's linear response with spin–orbit coupling."], "caution": "Some of these results are doubtful; see the notes after them.", "structure": {"cell": {"a": 5.274, "c": 8.651}, "sites": [["Zr", "4f", "1/3", "2/3", 0.0621], ["Re", "2a", 0, 0, 0], ["Re", "6h", 0.8286, 0.6572, 0.25]], "relaxed_in": "r²SCAN", "starting_structure": "a calculated one from the Materials Project"}, "values": {"electron_phonon_coupling_lambda": 0.88, "lambda_by_the_element_that_moves": {"Zr": 0.25, "Re": 0.63}, "three_lowest_branches_share_of_lambda_percent": 11, "most_strongly_coupled_share_of_the_zone_that_gives_half_of_lambda_percent": 48, "superconducting_temperature_K": 7.9, "superconducting_temperature_at_other_mu_star_K": {"0.10": 9.9, "0.16": 6.2}, "superconducting_temperature_anisotropic_K": 8.5, "superconducting_temperature_by_mcmillans_formula_K": 8.1, "superconducting_temperature_by_allen_and_dynes_formula_K": 8.5, "superconducting_gap_meV": 1.3, "gap_spread_percent": 25, "london_penetration_depth_nm": 83, "coherence_length_nm": 23, "sommerfeld_coefficient_with_phonon_enhancement_mJ_per_K2_per_mol_of_formula_units": 13, "states_of_both_spins_at_fermi_level_per_eV_per_atom": 0.98, "plasma_energy_eV": 3.3, "root_mean_square_fermi_speed_1e6_m_per_s": 0.27, "coupling_weighted_logarithmic_mean_phonon_energy_meV": 15, "coupling_weighted_root_mean_square_phonon_energy_meV": 17, "lambda_times_mean_square_phonon_energy_meV2": 240, "phonon_energy_below_which_half_of_lambda_lies_meV": 15, "highest_phonon_energy_meV": 32}, "measured": ["The measured electron–phonon coupling is 0.7, by McMillan's formula from the critical temperature, from the heat capacity, on a polycrystal (Mandal et al., arXiv:2409.10941, 2024).", "The measured superconducting critical temperature is 6.46 K, from the heat capacity, on a polycrystal (Mandal et al., arXiv:2409.10941, 2024).", "The measured Sommerfeld coefficient is 12.9 mJ/K² per mole of formula units, at low temperatures, from the heat capacity, on a polycrystal (Mandal et al., arXiv:2409.10941, 2024).", "The coupling isn't measured directly. It is fitted to a tunnelling spectrum, or worked out from the critical temperature with an assumed Coulomb repulsion.", "A measured coefficient includes the enhancement of the electrons' mass by phonons and by spin fluctuations.", "Measured: Sommerfeld coefficient 4.3 mJ/(K² mol of atoms) (at low temperatures, from the heat capacity, on a polycrystal).", "Measured: electron–phonon coupling constant 0.7 (hexagonal MgZn2-type C14 Laves phase, ceramic, by McMillan's formula, specific heat with McMillan formula).", "Measured: electron–phonon coupling constant 0.69 (hexagonal C14 Laves (MgZn2-type), by McMillan's formula, heat capacity and Tc with McMillan inversion).", "Measured: superconducting temperature 5.9 K (C14)."], "ground_state": {"method": "r²SCAN", "program": "dft", "energy_above_hull_meV_per_atom": 0, "magnetic_order": "none"}, "notes_on_the_results": {"notes": ["The values aren't for the structure given, but for the one to which it relaxes again in PBEsol without spin–orbit coupling, where its volume is 1.7% smaller.", "The density of states is averaged over much less than 0.1 eV, and a mean over that range differs from it.", "The anisotropic transition temperature is from equations that let the gap vary over the Fermi surface, and follow the density of states away from the Fermi level. At a quarter of that temperature, the middle 90% of the states at the Fermi level have gaps of 1.19 to 1.53 meV, a spread of 25% of their mean.", "With an eighth of the points on the mesh for the Fermi surface, λ comes out within 1%, and the transition 0.1 K lower. The full mesh's density of states is within 3% of the converged one. The phonons' own mesh wasn't refined. At q = (0.5, 0, 0) and q = (0.5, 0, 0.5) in the reciprocal axes of the cell that is given, where a distortion would double the primitive cell, the phonons are merely interpolated, so an instability there could be missed."]}, "run_times": {"this_property": ["PBEsol single point, 2 runs (12 atoms): 9 s (75 k-points) and 35 s (600 k-points) on 4 vCPUs (Intel Xeon).", "PBEsol relaxation (12 atoms, 245 k-points, 5 steps): 28 s on 4 vCPUs (Intel Xeon).", "PBEsol+SOC DFPT electron–phonon coupling with its ground state, Boltzmann resistivity and Eliashberg equations (12 atoms, 144 k-points, 18-point q-mesh, 3,888-point fine k- and q-mesh): 74 min on 60 vCPUs (Intel Xeon).", "Together these used 74 vCPU-hours."]}}